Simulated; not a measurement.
{"film": "amorphous In–Zn oxide (In:Zn = 1:2)", "defect": "an oxygen vacancy", "method": "Plane-wave PAW DFT in VASP 6.6.1, with the potentials In_d, Ga_d_GW, Zn, O and H, at 450 eV, in a periodic amorphous cell of about 72 metal atoms, made self-consistent at the one k-point (¼, ¼, ¼). Each run begins with a rough one in PBEsol, which in a charged cell gives a BRMIX warning, as it starts from neutral atoms. Every run is a single point at a structure that r²SCAN relaxed in our DFT code, in a cell that a learned potential had quenched. A defect's structure is a minimum from a search about one site. It needn't be the lowest there, nor its charge the stable one. The cell has one defect for about 100 O, and a uniform background cancels any charge. Its O are matched to the perfect film's by the least movement, which also names any vacant site, and a distance from the defect is from the nearest of that site and its H. r²SCAN and LAK are meta-GGAs, and HSE06 is a screened hybrid. A quadrupole coupling, as NMR sees it, is C_Q = eQV_zz/h, where V_zz is the largest principal value in size of the electric field gradient at the nucleus, with the atoms at rest and no spin. η is that tensor's asymmetry, from 0 to 1, and near 1 the sign of C_Q means little. Q is 2.85783 for ²H, −25.58 for ¹⁷O, 772 for ¹¹⁵In, 107 for ⁷¹Ga and 122 for ⁶⁷Zn, in mb (Pyykkö, Mol. Phys. 116, 1328, 2018), the last good to 8%. The cores are frozen, so their polarisation is left out. The atoms described are any H, any hydroxyl's O, the nearest metal to any H on metal and, where electrons are trapped, the nearby metal or pair of metals whose spheres gain most s electrons in r²SCAN. Beside an H, those must also match the metals that hold the electrons in our DFT code. If that leaves no O or no metal, the most changed one is added, which is that within 4 Å whose 1s level the defect moves most, up or down. In, Ga and Zn count as bonded to O within 2.65, 2.35 and 2.5 Å, and to H within 2.45, 2.2 and 2.25, and H to O within 1.3.", "film's_making": "The film is modelled by 7 cubic, periodic and stoichiometric cells of 156 atoms, with no surface and no hydrogen of their own. A learned potential cooled each from a melt, at 10 K/ps from 1,900 to 700 K, at no pressure. 1 more of this film's cells was dropped for beginning to crystallise. r²SCAN relaxed the cells to zero pressure, though a cube keeps a shear stress of about 1 GPa, and aged them: it put a vacancy (neutral, and +2) or a proton at each O, or a hydride beside each metal atom, relaxed, undid that and relaxed again, and kept any form that was over 0.04 eV lower with no O–O or metal–metal bond. A wider search can still find lower ones. A sputtered or ALD film isn't made so, and its structure may differ.", "known_errors": "Against PySCF's r²SCAN with all electrons in 11 small molecules, the gradients at In, Ga and Zn were on average 10 to 12% too small with the usual potentials, and 2 to 4% with semicore ones, which free the next s and p shells. With either they were about 4% too small at O, and 3% too large at H. In four cells of amorphous InGaZnO₄, semicore potentials raised In's by 10%, Ga's by 9% and Zn's by 4%. No value here is corrected for that. In five defects' cells with the usual potentials, a cutoff of 600 eV or four k-points moved an element's in r²SCAN by under 1% on average. No larger cell was tried, and no second code has repeated a film.", "lab_check": "Against seven measured couplings of Zn, Ga and O in crystalline oxides and hydroxides, r²SCAN's median miss was 20%, which misses our bar of 15%, LAK's 20% and HSE06's 18%. r²SCAN's were 20 to 26% too small at three Ga, 43% at the one Zn, and up to 17% too large at three O. With semicore potentials, which we tried afterwards, its median miss was 18%. We found none at In or H, or in a film.", "series": "Quadrupole couplings: oxygen vacancies in amorphous In–Zn oxide (In:Zn = 1:2)", "cell": {"name": "cell 4, site 146", "atoms_with_no_defect": "In24 Zn48 O84", "side_Å": 12.48, "film's_density_g/cm³": 6.17}, "charge": "+2", "metals_about_the_vacant_site_in_the_perfect_film": "InZn3", "atoms_within_4_Å_of_the_defect_or_described_below,_by_their_numbers_in_this_cell,_xyz_in_Å": "the vacant site: 0.00 0.00 0.00; Zn 41: -1.17 -1.50 -1.64; In 13: -1.42 -1.59 1.74; Zn 60: 0.58 2.80 0.26; O 82: -1.97 0.45 2.08; O 153: 0.51 -1.89 2.24; O 116: -2.07 -2.19 -0.11; Zn 27: 2.99 0.40 -0.09; O 130: -1.25 2.75 -0.33; Zn 52: -1.42 1.72 -2.09; O 142: 2.73 -1.44 -0.58; O 126: 2.30 2.14 -0.34; O 98: -2.42 0.03 -2.05; O 72: 0.43 1.39 -2.87; O 127: 2.85 -0.05 1.85; O 77: 0.11 -3.15 -1.48; Zn 68: -2.63 2.09 1.00; Zn 66: 1.51 -0.59 3.16; Zn 67: -0.76 1.63 3.10; O 78: 0.21 3.07 2.14; O 75: -0.51 -1.53 -3.51; Zn 24: 1.86 2.54 -2.24; Zn 51: 2.06 -3.18 -0.98", "nuclei": [{"nucleus": "¹⁷O of atom 142", "is": "the most changed O within 4 Å", "neighbours_(and_how_many_O_each_metal_has)": "Zn at 1.91 Å (4 O), Zn at 1.93 Å (4 O), In at 2.15 Å (5 O)", "from_the_defect_Å": 3.14, "in_the_perfect_film": "Zn at 1.92 Å (4 O), Zn at 1.93 Å (4 O), In at 2.25 Å (5 O), In at 2.58 Å (6 O)", "moved_from_there_Å": 0.25, "in_the_perfect_film_in_r²SCAN": {"C_Q_MHz": 3.14, "η": 0.54}, "C_Q_MHz": {"r²SCAN": 5.31, "LAK": 4.95, "HSE06": 5.5}, "η": {"r²SCAN": 0.54, "LAK": 0.56, "HSE06": 0.51}}, {"nucleus": "⁶⁷Zn of atom 41", "is": "the most changed metal within 4 Å", "neighbours": "O at 1.91, 1.98, 2.02 and 2.10 Å; nearest metal In at 2.91 Å", "from_the_defect_Å": 2.51, "in_the_perfect_film": "O at 2.03, 2.04, 2.04, 2.12 and 2.25 Å; nearest metal In at 2.92 Å", "moved_from_there_Å": 0.5, "in_the_perfect_film_in_r²SCAN": {"C_Q_MHz": -12.7, "η": 0.5}, "C_Q_MHz": {"r²SCAN": 54.3, "LAK": 55.3, "HSE06": 54.2}, "η": {"r²SCAN": 0.28, "LAK": 0.27, "HSE06": 0.29}}], "other_atoms_within_4_Å": {"columns": "the atom (and its neighbours), its distance from the defect in Å, C_Q in MHz in the perfect film in r²SCAN, the same here in r²SCAN, LAK and HSE06, and η here in r²SCAN", "rows": ["In 13 (5 O) 2.75 124 190 188 201 0.98", "Zn 60 (4 O) 2.87 24.5 31.9 32.5 32.6 0.48", "O 82 (InZn3) 2.90 2.11 -2.64 -2.34 -2.88 0.98", "O 153 (In2Zn) 2.97 4.35 3.84 3.36 4.14 0.59", "O 116 (In2Zn2) 3.02 1.94 2.45 2.32 2.55 0.67", "Zn 27 (4 O) 3.02 -18.0 -23.6 -23.8 -24.9 0.23", "O 130 (InZn3) 3.04 2.60 1.99 2.03 2.03 0.85", "Zn 52 (4 O) 3.05 17.0 18.1 18.6 18.4 0.28", "O 126 (InZn3) 3.16 -2.33 2.00 1.88 2.09 0.72", "O 98 (InZn3) 3.18 2.74 2.97 2.88 3.02 0.70", "O 72 (Zn4) 3.22 2.09 2.00 1.82 2.08 0.51", "O 127 (InZn3) 3.40 -1.40 1.95 1.76 2.02 0.56", "O 77 (In2Zn2) 3.48 -3.17 -2.84 -2.68 -3.03 0.21", "Zn 68 (4 O) 3.51 13.2 10.7 10.9 11.0 0.76", "Zn 66 (4 O) 3.55 18.9 17.1 17.3 -17.3 0.96", "Zn 67 (4 O) 3.59 18.4 16.7 17.0 17.0 0.15", "O 78 (InZn3) 3.75 -2.14 -1.99 -1.88 -2.14 0.33", "O 75 (In2Zn2) 3.86 -2.06 -2.45 -2.34 -2.58 0.36", "Zn 24 (4 O) 3.86 23.6 21.1 21.5 21.5 0.07", "Zn 51 (4 O) 3.91 30.5 25.9 26.3 26.2 0.89"]}, "run_times": ["r²SCAN ground state, with core levels and field gradients, in VASP, 2 runs (155 to 156 atoms): 568 to 675 s each on 16 vCPUs (AMD EPYC).", "LAK ground state, with core levels and field gradients, in VASP (155 atoms): 581 s on 16 vCPUs (AMD EPYC).", "HSE06 ground state, with core levels and field gradients, in VASP (155 atoms): 2,652 s on 16 vCPUs (AMD EPYC)."]}